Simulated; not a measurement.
{"series": "CH3CNHCH* → CH3CNHC* + H*, on the clean faces of conductors", "what_changes": "the face", "about": "These values are gathered from the members' own records, and the series may have further members that aren't given here. A pair of members is compared in the methods that have both. The methods disagree on it if two put it in opposite orders, each by more than any stated margin, and it's otherwise too close to tell if one is within that margin. Signs are counted likewise. A percentage is null where the mean size is within the margin. Agreement between methods doesn't show that they're right.", "quantities": [{"quantity": "the reaction's energy, in eV", "methods_and_checks": ["Plane-wave PAW DFT. rev-vdW-DF2 made the structures and vibrations, from starts that learned potentials proposed, and r²SCAN+rVV10, optB88-vdW and RPBE are single points on those structures. optB88-vdW is close kin to rev-vdW-DF2, so their agreement shows little, and RPBE has no dispersion, so it binds large fragments too weakly. A star marks what is adsorbed. Each fragment is alone in its cell on a clean face, where a film that grows is crowded and rough. Energies are electronic, with no zero-point energy unless they say so. Against 9 binding energies of H, O and small molecules on Ru, Rh and Ir, derived from measurements, the mean absolute error was 0.33 eV (29% of the mean size) in rev-vdW-DF2, 0.49 (43%) in r²SCAN+rVV10, 0.33 (29%) in optB88-vdW and 0.29 (25%) in RPBE. In rev-vdW-DF2, all of them were too strong. RPBE's error is mostly that of NH₃ and two alkanes, which it binds too weakly or not at all. In rev-vdW-DF2, 7 differences between them of over 0.2 eV (0.61 on average) were 25% off, and 100% had the right sign. So rev-vdW-DF2 missed our pass mark (0.2 eV and 25%, with differences under 50% off and 85% right in sign). Trends between faces are barely tested. No measured case had a halogen, a precursor or a large ligand, or was on Mo or a compound."], "members": [{"member": "Rh(111)", "rev-vdW-DF2": 0.16, "r²SCAN+rVV10": 0.1, "optB88-vdW": 0.25, "RPBE": 0.19}, {"member": "Ru(0001)", "rev-vdW-DF2": -0.28, "r²SCAN+rVV10": -0.44, "optB88-vdW": -0.12, "RPBE": -0.04}, {"member": "Ru(10-15)", "rev-vdW-DF2": -0.71, "r²SCAN+rVV10": -0.76, "optB88-vdW": -0.64, "RPBE": -0.85}], "agreement": {"margin": 0.05, "all methods but RPBE": {"on_each_member's_sign": {"agree": 3, "disagree": 0}, "on_each_pair's_order": {"agree": 3, "disagree": 0}}, "all methods": {"on_each_member's_sign": {"agree": 2, "disagree": 0, "too_close_to_tell": 1}, "on_each_pair's_order": {"agree": 3, "disagree": 0}}, "r²SCAN+rVV10 against rev-vdW-DF2": {"on_each_member's_sign": {"agree": 3, "disagree": 0}, "on_each_pair's_order": {"agree": 3, "disagree": 0}, "mean_difference": -0.09, "mean_absolute_difference_as_percent_of_the_mean_size": 23.5, "mean_absolute_difference_in_changes_between_members_as_percent_of_their_mean_size": 12.6}, "optB88-vdW against rev-vdW-DF2": {"on_each_member's_sign": {"agree": 3, "disagree": 0}, "on_each_pair's_order": {"agree": 3, "disagree": 0}, "mean_difference": 0.107, "mean_absolute_difference_as_percent_of_the_mean_size": 27.8, "mean_absolute_difference_in_changes_between_members_as_percent_of_their_mean_size": 10.3}, "RPBE against rev-vdW-DF2": {"on_each_member's_sign": {"agree": 2, "disagree": 0, "too_close_to_tell": 1}, "on_each_pair's_order": {"agree": 3, "disagree": 0}, "mean_difference": 0.0433, "mean_absolute_difference_as_percent_of_the_mean_size": 35.7, "mean_absolute_difference_in_changes_between_members_as_percent_of_their_mean_size": 43.7}}}, {"quantity": "the barrier, as the rise from the reactants to the highest of them, the top and the products, in eV", "methods_and_checks": ["Plane-wave PAW DFT. rev-vdW-DF2 made the structures and vibrations, from starts that learned potentials proposed, and r²SCAN+rVV10, optB88-vdW and RPBE are single points on those structures. optB88-vdW is close kin to rev-vdW-DF2, so their agreement shows little, and RPBE has no dispersion, so it binds large fragments too weakly. A star marks what is adsorbed. Each fragment is alone in its cell on a clean face, where a film that grows is crowded and rough. Energies are electronic, with no zero-point energy unless they say so. Against 15 barriers of small molecules on Ru, Rh, Ir and NiAl, derived from measurements (three are those of functionals that match molecular beams, one of them RPBE), the mean absolute error was 0.41 eV (46% of the mean size) in rev-vdW-DF2, 0.50 (55%) in r²SCAN+rVV10, 0.35 (39%) in optB88-vdW and 0.16 (18%) in RPBE. On average rev-vdW-DF2 put the 7 from the gas 0.56 eV (77%) too low, the 5 splittings on the surface 0.29 eV (31%) too low and the 3 recombinations 0.28 eV (22%) too high. In rev-vdW-DF2, 29 differences between them of over 0.2 eV (0.87 on average) were 58% off, and 86% had the right sign. So rev-vdW-DF2 missed our pass mark (0.2 eV and 25%, with differences under 50% off and 85% right in sign). RPBE met it. Trends between faces are barely tested. No measured case had a halogen, a precursor or a large ligand, or was on Mo or a silicide."], "members": [{"member": "Rh(111)", "rev-vdW-DF2": 0.76, "r²SCAN+rVV10": 0.74, "optB88-vdW": 0.82, "RPBE": 0.75}, {"member": "Ru(0001)", "rev-vdW-DF2": 0.44, "r²SCAN+rVV10": 0.32, "optB88-vdW": 0.59, "RPBE": 0.66}, {"member": "Ru(10-15)", "rev-vdW-DF2": 0.4, "r²SCAN+rVV10": 0.42, "optB88-vdW": 0.5, "RPBE": 0.34}], "agreement": {"margin": 0.05, "all methods but RPBE": {"on_each_member's_sign": {"agree": 3, "disagree": 0}, "on_each_pair's_order": {"agree": 2, "disagree": 1}}, "all methods": {"on_each_member's_sign": {"agree": 3, "disagree": 0}, "on_each_pair's_order": {"agree": 2, "disagree": 1}}, "r²SCAN+rVV10 against rev-vdW-DF2": {"on_each_member's_sign": {"agree": 3, "disagree": 0}, "on_each_pair's_order": {"agree": 2, "disagree": 0, "too_close_to_tell": 1}, "mean_difference": -0.04, "mean_absolute_difference_as_percent_of_the_mean_size": 10.0, "mean_absolute_difference_in_changes_between_members_as_percent_of_their_mean_size": 38.9}, "optB88-vdW against rev-vdW-DF2": {"on_each_member's_sign": {"agree": 3, "disagree": 0}, "on_each_pair's_order": {"agree": 2, "disagree": 0, "too_close_to_tell": 1}, "mean_difference": 0.103, "mean_absolute_difference_as_percent_of_the_mean_size": 19.4, "mean_absolute_difference_in_changes_between_members_as_percent_of_their_mean_size": 25.0}, "RPBE against rev-vdW-DF2": {"on_each_member's_sign": {"agree": 3, "disagree": 0}, "on_each_pair's_order": {"agree": 2, "disagree": 0, "too_close_to_tell": 1}, "mean_difference": 0.05, "mean_absolute_difference_as_percent_of_the_mean_size": 18.1, "mean_absolute_difference_in_changes_between_members_as_percent_of_their_mean_size": 77.8}}}]}